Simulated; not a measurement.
{"formula": "Y5IrPd4", "space_group": "P4/mmm", "property": "optical response and colour of a metal", "method": {"name": "r²SCAN", "program": "dft", "known_error": "In our tests on 21 metals, its reflectance near 633 nm missed the measured one by 4 percentage points in the median, but by 19 to 28 in copper, TiN and AuAl₂, and in an earlier test by 38 in VN."}, "notes": ["The spectrum is that of independent particles, without local fields or spin–orbit coupling. The free electrons' damping isn't calculated, but taken as 0.1 eV. The transitions between bands are smeared by 0.1 eV, and their lifetimes, which would smooth peaks and dips, are left out.", "A reflectance is a flat surface's at normal incidence, and the colour is that of its mirror reflection in daylight. They and ε are means over polarisations. The film is free-standing and has that mean ε, and the sunlight is AM1.5G. The sphere is far smaller than the wavelength, and a value for a range is a mean over photon energy.", "The lowest plasmon is taken as the first energy at which ε₁ rises through zero with an ε₂ under 2, or under 5 if that zero is sharp. The strongest peak of energy loss can lie far higher. Over 8 eV ε₁ often grazes zero, so the plasmon can be many eV wide, and another zero could have counted. Its energy hasn't been tested against measurement."], "values": {"unscreened_plasma_energy_of_free_electrons_eV": 5.71, "least_unscreened_plasma_energy_over_polarisations_eV": 5.21, "polarisation_of_plasmon_and_onset": "across c", "lowest_plasmon_eV": 11.18, "interband_onset_eV": null, "reflectance_percent": {"450 nm": 34, "550 nm": 47, "633 nm": 58, "650 nm": 59}, "permittivity_at_633_nm": {"ε1": -5.8, "ε2": 9.2}, "interband_ε2": {"0.5 eV": 30, "0.75 eV": 10, "1 eV": 9.4, "1.25 eV": 14, "1.5 eV": 13, "2 eV": 8.5, "3 eV": 6.2, "5 eV": 10}, "plasmonic_quality_−ε1/ε2_at_633_nm": 0.63, "colour_CIELAB": {"L*": 75, "a*": 3, "b*": 16, "C*": 16}, "sunlight_absorbed_by_an_opaque_piece_percent": 39, "daylight_through_a_10_nm_film_percent": 46, "width_of_hyperbolic_range_eV": 0.0, "absorption_of_a_small_sphere_in_water_um2_per_um3": {"400 to 700 nm": 30, "700 to 1350 nm": 7.4}, "mean_interband_ε2_from_800_to_2500_nm": 13}, "structure": {"cell": {"a": 3.474, "c": 17.5}, "sites": [["Y", "1a", 0, 0, 0], ["Y", "2g", 0, 0, 0.2019], ["Y", "2g", 0, 0, 0.405], ["Ir", "1d", 0.5, 0.5, 0.5], ["Pd", "2h", 0.5, 0.5, 0.1007], ["Pd", "2h", 0.5, 0.5, 0.301]], "relaxed_in": "r²SCAN", "starting_structure": "a calculated one from the Alexandria database"}, "ground_state": {"method": "r²SCAN", "program": "dft", "energy_above_hull_meV_per_atom": 30, "magnetic_order": "none"}, "notes_on_the_results": {"notes": ["The free electrons' plasma energy is 5.71 eV (6.0 across c and 5.2 along c). The plasmon is given for light polarised across c, where the crystal conducts best. That polarisation's ε₁ first rises through zero at 2.70 eV, but with an ε₂ of 6.8 that is too damped to count as a plasmon. The lowest zero that is sharp, or has little loss, is the plasmon at 11.18 eV.", "Up to 8 eV, the mean ε₂ of the transitions between bands has local peaks of 14 at 1.3 eV and 11 at 4.7 eV. For light polarised across c, the ε₂ of the transitions between bands is already over 1 at 0.3 eV, the lowest energy that is looked at, so no onset is given. A clear window, in which it stays under 1 just above the plasmon, is looked for only where the plasmon lies under 5 eV.", "At 633 nm, depending on the polarisation, it reflects 57% across c and 59% along c, a contrast of 2 points.", "Between 0.5 and 5 eV, a small sphere of it in water absorbs with its most prominent peak at 2.54 eV, where its cross-section for each volume is 35 μm² per μm³ and ε is −1.3 + 6.3i for the polarisation that absorbs most. By 5 eV that cross-section has risen further, to 43. The sphere's plasmon needs ε₁ near −3.5 and a small ε₂.", "From 5.14 eV to 5.32 eV, ε₁ is negative for one polarisation and positive for another. But to count as hyperbolic it has to be larger in size than ε₂ in both, and no such range is 0.05 eV wide. Within that stretch it comes nearest at 5.23 eV, where ε is 0.40 + 10i across c and −0.34 + 9.5i along c."]}, "run_times": {"this_property": ["r²SCAN single point with independent-particle optics (10 atoms, 324 k-points, 162-point k-mesh for the optics, 187 bands, k·p interpolation between the k-points): 2.7 min on 4 vCPUs (AMD EPYC)."]}}